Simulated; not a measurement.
{"formula": "CaRhPdSn2", "space_group": "P4/nmm", "property": "Bader charges", "method": {"name": "r²SCAN, with Bader's analysis of the density", "program": "our DFT code", "known_error": "In our tests on over 100 crystals, our DFT code's and VASP's mean charges of an element differed by 0.01 e in the median, and by about 0.3 e at most, in perchlorates, where our DFT code's match a calculation with all the electrons."}, "notes": ["A Bader charge is not an oxidation state: in a salt it's usually smaller, and in an alloy it also counts how the atoms share the space.", "Our own script averages the atoms' charges, and gives any maximum of the density on a bond between two like atoms of a non-metal or metalloid to those atoms.", "Electrons between the atoms, as in an electride, count as an atom's unless the density has a maximum there.", "The values leave out spin–orbit coupling."], "structure": {"origin_choice": 2, "cell": {"a": 4.397, "c": 11.22}, "sites": [["Ca", "2c", 0.25, 0.25, 0.2412], ["Rh", "2a", 0.75, 0.25, 0], ["Pd", "2c", 0.25, 0.25, 0.6411], ["Sn", "2b", 0.75, 0.25, 0.5], ["Sn", "2c", 0.25, 0.25, 0.8756]], "relaxed_in": "r²SCAN", "starting_structure": "a calculated one from the Open Quantum Materials Database"}, "values": {"mean_charges_e": {"Ca": 1.46, "Rh": -0.79, "Pd": -1.06, "Sn": 0.2}, "mean_basin_volumes_Å3": {"Ca": 14.8, "Rh": 22.3, "Pd": 25.2, "Sn": 23.0}}, "ground_state": {"method": "r²SCAN", "program": "our DFT code", "energy_above_hull_meV_per_atom": 10, "magnetic_order": "none"}, "run_times": {"this_property": ["Our DFT code, r²SCAN single point with Bader charges (10 atoms, 384 k-points): 25 s on 4 vCPUs (AMD EPYC)."]}}